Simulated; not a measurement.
{"material": "amorphous SiO₂/largely crystalline HfO₂ with an oxide layer of Eu", "family": "dipole layers between amorphous silica and largely crystalline hafnia", "design": {"dopant": "Eu", "codopant": null, "share": 50}, "added_cations_1e14_per_cm2": {"Eu": 7.26}, "method": "Learned potentials made this structure. NEP89 quenched the two films, and PET-MAD relaxed them, and then, with every mass set to 25 u, melted the middle of the stack at 5000 K, held it at 3200 K for 4.5 ps, cooled it to 1400 K in 9 ps and then to 100 K, and relaxed it. r²SCAN in VASP at 420 eV (PAW, Γ point, dipole correction) then relaxed it for up to 12 steps, towards 0.12 eV/Å. Atoms tagged 0 stayed where the potentials put them, and those tagged 2 moved as one body. A threshold shift is the vacuum step of a blank, which is the same stack with a layer of HfO₂, less this stack's. The learned potential is poor for open 4f shells, so it melted Y in place of Eu, and only the DFT relaxation tells the two apart. There Eu is trivalent, with its 4f electrons held in the core, so their levels are left out of the gap. Our DFT code has no PAW file of Eu, Gd or Yb with 4f in the core, so VASP calculated these cells. The undoped ones are our DFT code's.", "check_against_measurements": "This method missed its check: for six elements, differences between mean shifts were 0.32 V off, where 0.25 was allowed and predicting no change gives 0.44. That supports a large change's direction, and not its size. The other quantities are unchecked. No measured shift was compared for Eu.", "limits": "There is no silicon channel, gate metal or fixed charge, and the layer was put at the interface by hand. The potentials have no explicit long-range electrostatics. PET-MAD's energies favour large dipoles more than r²SCAN's do, so it probably exaggerates differences between layers. The slab's free faces can set its gap. The melt's height is fixed by an assumed volume for each oxide, which the added thickness mostly repeats.", "note": "This is one small glass. Its step scatters from glass to glass by 0.6 to 1.2 V, depending on the layer, so only the mean of many is a prediction. A state's shares are of its weight inside VASP's PAW spheres, and another division would give other shares.", "zero_of_the_shifts": "The blank only adds HfO₂ to HfO₂, which should shift nothing, yet its vacuum step lies 0.26 ± 0.05 V from that of the stack with no layer, for an unknown cause. So the zero of these shifts is unsure by about that much, and those from the blank were mostly more negative than the measured ones.", "threshold_shift_of_all_cells_V": {"mean": -0.406, "standard_error": 0.071, "cells": 128, "mean_from_the_stack_with_no_layer": -0.141}, "r2SCAN": {"vacuum_step_hafnia_less_silica_eV": -0.701, "slab_gap_eV": 4.116, "highest_filled_state_shares": {"Si": 0.0, "O": 0.88, "Hf": 0.05, "Eu": 0.07}, "lowest_empty_state_shares": {"Si": 0.01, "O": 0.17, "Hf": 0.14, "Eu": 0.68}, "threshold_shift_V": -1.274, "largest_force_left_eV_per_angstrom": 0.131, "dopants": {"Eu": {"effective_coordination_number": 5.34, "oxygen_bond_angstrom": 2.303, "share_of_its_oxygens_on_Si": 0.45, "share_of_its_oxygens_on_Hf": 0.52}}, "Si_O_Si_bridges": 43, "oxygens_on_one_Si": 10, "O_O_bonds": 0}, "structure_from_the_learned_potentials": {"cell_angstrom": [10.5, 10.5, 30.0], "elements": "Si Si O O O Si O Si Si O O Si O O Si O O O O O O Si O O Si Si Si Si O O O Si O O O O Si O Si O O O O O Si O O O Si O O Si O Si O O Si O O O Si O Si O O O O O Si O Si O O O O Hf O Hf O Hf O O Hf O Hf Hf O O Hf O O O Hf O Hf O Hf O O O Hf O Hf O Hf Hf O Hf O O O O O O O O O O O O Hf O O O O Hf Hf O O Hf O O O Hf Hf Hf O Hf O O Hf O O O O O O O Eu O Eu O Eu O Eu Eu O O Eu Eu O Eu O O", "tags": "01101100010001111011011010111101100111011111110010010011101000001100010021211111222212222112121221111122111221211121212122121212122221222111221111111111111111111111", "positions_angstrom": [[5.265, 9.789, 6.521], [7.508, 5.78, 9.51], [0.48, 6.078, 13.799], [4.364, 3.748, 6.926], [8.486, 5.19, 10.681], [0.905, 4.585, 13.179], [2.082, 4.79, 7.577], [4.171, 7.804, 8.534], [0.012, 1.104, 7.248], [4.068, 10.003, 12.042], [4.382, 6.175, 8.254], [0.307, 8.926, 6.256], [2.952, 1.602, 7.731], [8.323, 0.316, 10.918], [8.686, 9.29, 11.334], [7.693, 9.64, 18.829], [8.336, 2.188, 12.92], [5.263, 8.869, 7.899], [9.283, 2.633, 10.457], [9.693, 9.232, 12.601], [6.665, 4.502, 9.047], [3.744, 8.435, 11.67], [1.796, 2.938, 9.467], [0.81, 10.486, 6.36], [1.57, 0.457, 14.516], [8.231, 9.89, 6.493], [9.903, 6.62, 14.989], [6.464, 7.297, 11.742], [2.488, 4.502, 12.769], [1.779, 0.536, 12.896], [0.596, 0.721, 8.746], [9.527, 9.415, 14.225], [0.372, 3.564, 14.3], [3.448, 6.298, 5.885], [4.139, 8.991, 5.595], [7.28, 8.687, 11.869], [3.016, 0.714, 11.872], [6.765, 2.667, 11.042], [2.056, 1.378, 9.064], [2.451, 7.917, 12.41], [9.234, 8.384, 10.094], [2.421, 9.743, 15.199], [6.487, 6.822, 10.206], [4.945, 3.964, 13.509], [9.751, 4.173, 10.498], [3.64, 2.156, 12.13], [1.498, 8.148, 5.465], [10.365, 4.466, 9.053], [8.195, 1.854, 11.36], [6.758, 9.815, 5.835], [2.825, 8.132, 7.676], [5.792, 3.447, 9.964], [8.307, 6.558, 8.346], [2.994, 7.885, 6.068], [3.894, 8.135, 10.078], [2.635, 0.569, 10.3], [3.889, 3.737, 12.358], [8.932, 0.849, 6.885], [10.432, 8.202, 14.946], [9.318, 9.075, 5.567], [3.603, 5.219, 7.146], [0.397, 2.699, 7.138], [4.455, 2.186, 7.533], [5.073, 0.924, 6.696], [4.65, 4.164, 10.895], [0.139, 4.439, 11.78], [5.297, 2.321, 8.932], [10.45, 8.149, 7.675], [1.056, 3.74, 8.246], [5.026, 7.688, 12.348], [9.045, 8.014, 8.504], [8.076, 9.159, 7.926], [2.229, 5.639, 24.475], [4.369, 7.287, 15.111], [9.224, 5.639, 24.471], [4.276, 6.094, 16.809], [7.952, 7.114, 18.572], [4.14, 6.049, 20.402], [6.247, 7.237, 16.747], [7.583, 0.492, 20.33], [9.218, 2.83, 24.531], [2.223, 0.388, 24.481], [0.475, 1.68, 24.109], [0.479, 0.427, 22.525], [9.299, 3.096, 19.107], [9.231, 9.518, 23.011], [9.229, 0.39, 24.483], [0.475, 3.153, 22.723], [3.976, 6.929, 24.107], [10.128, 5.736, 16.29], [5.695, 10.118, 20.722], [5.726, 8.079, 24.534], [7.579, 5.919, 20.322], [5.722, 0.388, 24.467], [0.499, 0.61, 20.394], [7.484, 0.422, 22.525], [2.227, 4.266, 23.004], [0.515, 7.223, 18.814], [2.245, 4.526, 20.922], [4.322, 2.113, 19.503], [2.122, 8.463, 19.144], [2.21, 1.694, 20.834], [9.222, 4.264, 23.005], [7.462, 5.675, 22.525], [0.567, 5.799, 20.359], [3.827, 0.472, 20.427], [9.318, 4.468, 20.792], [5.719, 4.268, 23.008], [2.229, 2.831, 24.532], [7.754, 4.577, 18.792], [2.226, 8.081, 24.533], [8.026, 9.596, 14.701], [9.233, 9.702, 20.891], [0.616, 2.021, 18.956], [7.481, 8.399, 22.722], [3.836, 4.912, 18.821], [5.722, 5.637, 24.486], [7.372, 2.02, 19.069], [3.964, 0.42, 22.52], [5.835, 7.151, 20.082], [5.727, 9.51, 23.004], [5.719, 2.829, 24.532], [0.418, 9.712, 18.883], [3.977, 8.395, 22.714], [9.276, 1.683, 20.625], [3.971, 1.679, 24.101], [2.352, 3.142, 19.378], [3.973, 3.143, 22.706], [5.777, 4.632, 20.794], [7.476, 6.928, 24.109], [0.479, 8.399, 22.712], [0.481, 5.676, 22.52], [7.469, 3.149, 22.712], [9.351, 8.388, 19.288], [0.479, 6.932, 24.103], [2.228, 9.517, 23.006], [3.981, 5.672, 22.523], [6.03, 8.5, 18.273], [5.339, 9.95, 17.137], [2.351, 7.029, 20.555], [7.472, 1.682, 24.103], [9.231, 8.079, 24.535], [0.688, 4.469, 18.818], [3.094, 10.234, 18.659], [1.953, 1.727, 15.389], [9.516, 3.057, 17.038], [8.307, 6.766, 14.9], [2.185, 9.618, 20.891], [9.18, 2.319, 15.036], [3.893, 7.574, 18.314], [5.735, 3.54, 18.752], [10.404, 0.256, 14.646], [2.341, 7.554, 14.517], [5.644, 4.636, 16.847], [6.448, 7.977, 14.672], [7.818, 5.402, 16.716], [2.859, 2.811, 17.467], [7.795, 3.92, 15.028], [1.175, 3.968, 16.512], [6.989, 4.14, 13.139], [9.304, 7.005, 20.753], [3.497, 0.731, 16.818], [6.97, 6.282, 12.845], [2.485, 5.708, 16.04]]}, "structure_after_r2SCAN": {"cell_angstrom": [10.5, 10.5, 30.0], "elements": "Si Si O O O Si O Si Si O O Si O O Si O O O O O O Si O O Si Si Si Si O O O Si O O O O Si O Si O O O O O Si O O O Si O O Si O Si O O Si O O O Si O Si O O O O O Si O Si O O O O Hf O Hf O Hf O O Hf O Hf Hf O O Hf O O O Hf O Hf O Hf O O O Hf O Hf O Hf Hf O Hf O O O O O O O O O O O O Hf O O O O Hf Hf O O Hf O O O Hf Hf Hf O Hf O O Hf O O O O O O O Eu O Eu O Eu O Eu Eu O O Eu Eu O Eu O O", "tags": "01101100010001111011011010111101100111011111110010010011101000001100010021211111222212222112121221111122111221211121212122121212122221222111221111111111111111111111", "positions_angstrom": [[5.265, 9.789, 6.521], [7.565, 5.746, 9.55], [0.894, 5.92, 13.654], [4.364, 3.748, 6.926], [8.54, 5.067, 10.699], [1.18, 4.404, 13.075], [2.082, 4.79, 7.577], [4.171, 7.804, 8.534], [0.012, 1.104, 7.248], [4.443, 9.968, 11.787], [4.382, 6.175, 8.254], [0.307, 8.926, 6.256], [2.952, 1.602, 7.731], [8.39, 0.177, 10.917], [8.858, 9.202, 11.403], [8.56, 9.423, 18.769], [8.53, 2.03, 12.875], [5.263, 8.869, 7.899], [9.383, 2.52, 10.398], [10.026, 9.244, 12.535], [6.665, 4.502, 9.047], [3.948, 8.408, 11.642], [1.801, 2.936, 9.469], [0.81, 10.486, 6.36], [2.216, 0.331, 14.483], [8.231, 9.89, 6.493], [10.456, 6.556, 14.873], [6.646, 7.21, 11.936], [2.739, 4.389, 12.598], [2.286, 0.483, 12.874], [0.596, 0.721, 8.746], [10.128, 9.376, 14.17], [0.817, 3.333, 14.215], [3.448, 6.298, 5.885], [4.139, 8.991, 5.595], [7.551, 8.556, 12.136], [3.363, 0.656, 11.705], [6.894, 2.536, 10.98], [2.056, 1.378, 9.064], [2.652, 8.035, 12.45], [9.28, 8.319, 10.1], [3.096, 9.601, 15.117], [6.664, 6.806, 10.366], [5.116, 3.73, 13.584], [9.819, 4.069, 10.501], [3.998, 2.097, 11.87], [1.498, 8.148, 5.465], [10.365, 4.466, 9.053], [8.313, 1.727, 11.321], [6.758, 9.815, 5.835], [2.825, 8.132, 7.676], [5.914, 3.387, 9.969], [8.307, 6.558, 8.346], [2.994, 7.885, 6.068], [3.941, 8.039, 10.076], [2.705, 0.526, 10.234], [4.156, 3.635, 12.33], [8.932, 0.849, 6.885], [11.025, 8.116, 14.787], [9.318, 9.075, 5.567], [3.603, 5.219, 7.146], [0.397, 2.699, 7.138], [4.455, 2.186, 7.533], [5.073, 0.924, 6.696], [4.921, 4.216, 10.963], [0.26, 4.267, 11.762], [5.297, 2.321, 8.932], [10.45, 8.149, 7.675], [1.056, 3.74, 8.246], [5.148, 7.596, 12.374], [9.045, 8.014, 8.504], [8.076, 9.159, 7.926], [3.116, 5.39, 24.386], [4.991, 7.218, 15.263], [10.111, 5.39, 24.382], [4.996, 5.864, 16.829], [8.726, 6.949, 18.583], [4.963, 5.815, 20.35], [6.959, 6.928, 16.878], [8.46, 0.254, 20.26], [10.104, 2.58, 24.442], [3.11, 0.139, 24.392], [1.362, 1.431, 24.02], [1.366, 0.178, 22.436], [10.124, 2.875, 19.05], [10.118, 9.269, 22.922], [10.116, 0.141, 24.393], [1.362, 2.904, 22.633], [4.863, 6.68, 24.018], [10.82, 5.684, 16.159], [6.563, 9.86, 20.594], [6.613, 7.83, 24.445], [8.418, 5.69, 20.291], [6.609, 0.139, 24.378], [1.345, 0.385, 20.306], [8.371, 0.172, 22.435], [3.114, 4.017, 22.914], [1.383, 6.985, 18.783], [3.115, 4.281, 20.84], [5.157, 1.907, 19.54], [2.982, 8.221, 19.138], [3.04, 1.442, 20.719], [10.109, 4.015, 22.916], [8.349, 5.426, 22.436], [1.423, 5.552, 20.296], [4.688, 0.237, 20.362], [10.192, 4.224, 20.73], [6.606, 4.02, 22.918], [3.116, 2.582, 24.442], [8.59, 4.371, 18.773], [3.113, 7.832, 24.444], [8.721, 9.762, 14.811], [10.113, 9.467, 20.81], [1.435, 1.786, 18.84], [8.368, 8.15, 22.633], [4.63, 4.699, 18.76], [6.609, 5.388, 24.396], [8.226, 1.771, 19.01], [4.851, 0.17, 22.43], [6.683, 6.921, 20.113], [6.614, 9.261, 22.915], [6.606, 2.58, 24.442], [1.303, 9.473, 18.822], [4.864, 8.146, 22.625], [10.136, 1.448, 20.543], [4.858, 1.43, 24.012], [3.175, 2.899, 19.294], [4.86, 2.894, 22.617], [6.625, 4.412, 20.726], [8.363, 6.679, 24.02], [1.366, 8.15, 22.623], [1.368, 5.427, 22.431], [8.356, 2.9, 22.623], [10.22, 8.15, 19.236], [1.366, 6.684, 24.014], [3.115, 9.268, 22.916], [4.868, 5.423, 22.434], [6.896, 8.223, 18.37], [6.292, 9.504, 16.87], [3.179, 6.79, 20.546], [8.359, 1.433, 24.014], [10.118, 7.83, 24.445], [1.52, 4.227, 18.747], [4.061, 9.946, 18.582], [2.669, 1.59, 15.344], [10.179, 2.901, 16.98], [8.868, 6.754, 14.851], [3.07, 9.396, 20.818], [9.586, 2.026, 14.994], [4.735, 7.317, 18.409], [6.549, 3.292, 18.652], [11.083, 0.136, 14.623], [2.977, 7.321, 14.498], [6.341, 4.414, 16.728], [7.012, 8.16, 15.021], [8.565, 5.218, 16.662], [3.753, 2.53, 17.423], [8.334, 3.762, 14.978], [1.894, 3.678, 16.384], [7.216, 4.021, 13.21], [10.167, 6.757, 20.676], [4.321, 0.471, 16.681], [7.119, 6.168, 13.013], [3.212, 5.465, 16.044]]}, "run_times": ["melt and quench of 2 cells with the learned potential PET-MAD, 64 runs (164 atoms): 2,331 to 5,099 s each on 4 vCPUs (AMD EPYC, Intel Xeon).", "r²SCAN relaxation in VASP, 128 runs (164 atoms): 930 to 4,250 s each on 16 vCPUs (AMD EPYC, Intel Xeon).", "HSE06 single point in VASP, 4 runs (164 atoms): 1,273 to 1,551 s each on 16 vCPUs (AMD EPYC)."]}